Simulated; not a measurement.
{"formula": "Y3Co7Si2", "space_group": "R-3m", "property": "magnetic ground state among collinear orders", "method": {"name": "r²SCAN", "program": "dft", "known_error": "On metals of V to Ni other than oxides and halides in our tests, it told rightly whether a magnet has a net moment or is an antiferromagnet in 82 of 96, made strong magnets' net moments 14% too large on average, and gave moments to 13 of 22 that have no magnetic order. Its competing phases and elements may have used any of our builds. Put on one zero, their energies agreed within 0.13 meV per atom in nine of ten, but about one magnetic run in fifty ended in another state."}, "notes": ["The moments are spins alone, and a site's is that within a sphere whose radius is about 0.4 of its atom's shortest bond.", "A label such as Y2 counts that element's sites, in the structure's order.", "r²SCAN puts the magnetic metals Cr, Fe and Co too low in energy beside many of their compounds, so one that has been made can seem unstable, most of all where that element is among its competing phases.", "Plain r²SCAN's moments in the antiferromagnetic metals that we tested were about right where the measured ones are large, but 1 to 2 μB too high where those are about 2 μB or less. Plain r²SCAN also gives moments, small or large, to many metals that have no magnetic order."], "caution": "Some of these results are doubtful; see the notes after them.", "structure": {"cell": {"a": 5.136, "c": 22.945}, "sites": [["Y", "3a", 0, 0, 0], ["Y", "6c", 0, 0, 0.1411], ["Co", "3b", 0, 0, 0.5], ["Co", "18h", 0.1637, 0.8363, 0.4124], ["Si", "6c", 0, 0, 0.3306]], "relaxed_in": "r²SCAN", "starting_structure": "a calculated one from the Alexandria database"}, "values": {"magnetic_order": "antiferromagnetic", "kind_of_order_is_decided_in_this_method": true, "net_moment_μB_per_formula_unit": 0.0, "site_moments_μB": {"Y2": [0.23, -0.23], "Co1": [1.85, -1.85], "Co2": [1.27, -1.27]}, "list_of_orders": [{"order": "the ground state's order (spins opposed in none of the Co1–Co2 pairs at 2.48 Å, none of the Co2–Co2 pairs at 2.61 Å and all at 3.66 Å)", "energy_meV_per_magnetic_atom": -7.5}, {"order": "parallel spins", "energy_meV_per_magnetic_atom": 0}, {"order": "spins opposed in none of the Co1–Co2 pairs at 2.48 Å, 2/3 of the Co2–Co2 pairs at 2.61 Å and 2/3 at 3.66 Å", "energy_meV_per_magnetic_atom": 21}]}, "ground_state": {"method": "r²SCAN", "program": "dft", "energy_above_hull_meV_per_atom": 88}, "notes_on_the_results": {"notes": ["By their coarse meshes of k-points, the list's energies can be several meV off.", "Spins are parallel out to 2.61 Å, and opposed in all of the Co2–Co2 pairs at 3.63 Å and in none at 4.28 Å. The spins form (001) layers 2.0 to 3.6 Å apart, three up and three down.", "This is the lowest state found from 20 collinear starts. The list's distances and energies, per Co, are from rougher runs with fewer k-points, on the structure relaxed from parallel spins. With the two compared states relaxed and with the full k-points, this state lies 8.3 meV per Co below parallel spins. The list leaves out further states, from +25 up."]}}